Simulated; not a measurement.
{"formula": "K2LuIrO6", "space_group": "Fm-3m", "property": "relaxed structure and formation energy", "method": {"name": "r²SCAN", "program": "our DFT code", "known_error": "On oxides and halides in our tests, it missed measured formation enthalpies by 0.07 eV per atom and volumes by 1% on average. Its competing phases and elements may have used any of our builds. Put on one zero, their energies agreed within 0.13 meV per atom in nine of ten, but about one magnetic run in fifty ended in another state."}, "notes": ["A learned potential took the relaxation's first steps, and DFT finished it. No distortion of lower symmetry was looked for, except any that an order of spins or orbitals brings, so the crystal may be unstable against one.", "The values with spin–orbit coupling rest on a further run, with no atom moved and the spins started along c. All the others leave it out. In our tests on six compounds, our DFT code and VASP differed by 0.01 eV per atom on average in the coupling's effect on the formation energy.", "The hull is built from a list of measured and predicted phases of these elements, in the same method. Most of those were relaxed by a learned potential and then loosely by DFT, which in a few left the potential's cell as it was.", "In our tests the cohesive energies of 22 transition metals missed by 0.4 eV per atom on average, and a compound carries its elements' errors in proportion.", "The states at the Fermi level are averaged over about 0.1 eV.", "The formation energy is relative to bcc K, hcp Lu (ferromagnetic in r²SCAN, unlike the real metal; the moments lower that metal by about 25 meV per Lu atom), fcc Ir and O₂ molecules.", "Our list of phases has no other structure of this formula, so none was compared.", "Without a U, r²SCAN can turn an insulating oxide or halide with moments into a metal.", "The magnetic orders were compared without spin–orbit coupling, which is strong on Ir, and can change which is lowest.", "r²SCAN can give a metal moments that are too large, or that the real one lacks, and can choose the wrong order."], "structure": {"cell": {"a": 8.145}, "sites": [["K", "8c", 0.25, 0.25, 0.25], ["Lu", "4a", 0, 0, 0], ["Ir", "4b", 0.5, 0.5, 0.5], ["O", "24e", 0.2675, 0, 0]], "relaxed_in": "r²SCAN", "before_relaxation": {"source": "a guess, made by putting other elements into another crystal's structure, and relaxing or resizing it with learned potentials", "space_group": "Fm-3m", "cell": {"a": 8.104}, "sites": [["K", "8c", 0.25, 0.25, 0.25], ["Lu", "4a", 0, 0, 0], ["Ir", "4b", 0.5, 0.5, 0.5], ["O", "24e", 0.2664, 0, 0]]}}, "values": {"formation_energy_eV_per_atom": -1.891, "energy_above_hull_meV_per_atom": 7, "cohesive_energy_eV_per_atom": 4.91, "band_gap_eV": 0.0, "states_at_fermi_level_per_eV_per_atom": 0.47, "unenhanced_sommerfeld_coefficient_mJ_per_K2_per_mol_of_atoms": 1.12, "density_g_per_cm3": 6.66, "volume_Å3_per_atom": 13.51, "magnetic_order": "antiferromagnetic", "kind_of_order_is_decided_in_this_method": true, "net_moment_μB_per_formula_unit": 0.0, "formation_energy_with_spin_orbit_eV_per_atom": -1.902, "band_gap_with_spin_orbit_eV": 0.0, "states_at_fermi_level_with_spin_orbit_per_eV_per_atom": 0.44, "dimensions_of_bonding": 3, "is_polar": false, "nearest_neighbours_Å": {"Ir–O": 1.89, "Lu–O": 2.18, "K–O": 2.88}, "neighbours": {"K": "12 O at 2.88 Å [KO₁₂ cuboctahedron]", "Lu": "6 O at 2.18 Å [LuO₆ octahedron]", "Ir": "6 O at 1.89 Å [IrO₆ octahedron]", "O": "1 Ir at 1.89 Å, 1 Lu at 2.18 Å and 4 K at 2.88 Å"}, "shortest_distances_of_other_pairs_Å": {"K–Lu": 3.53, "K–Ir": 3.53}, "lowest_mixture_of_other_formulas": [{"formula": "K3LuIr2O9", "space_group": "P6_3/mmc", "share_of_atoms": 0.643, "formation_energy_eV_per_atom": -1.704, "structure_is_by_analogy": true}, {"formula": "Lu2O3", "space_group": "Ia-3", "share_of_atoms": 0.143, "formation_energy_eV_per_atom": -3.86, "structure_is_from": "the Materials Project"}, {"formula": "K3IrO5", "space_group": "C2/m", "share_of_atoms": 0.129, "formation_energy_eV_per_atom": -1.322, "structure_is_from": "our own calculations"}, {"formula": "KO2", "space_group": "P2_1/c", "share_of_atoms": 0.086, "formation_energy_eV_per_atom": -0.941, "structure_is_from": "the Materials Project"}], "energy_above_that_mixture_meV_per_atom": 7}, "notes_on_the_results": {"notes": ["Through its 6 O, Lu shares corners with 6 Ir. Through its 6 O, Ir shares corners with 6 Lu. That count leaves out K.", "The relaxed crystal is itself among the listed phases, one built by analogy with a form of Ba₂LuIrO₆."]}, "run_times": {"relaxation_and_ground_state": ["The learned potential PET-MAD, first guess at the structure, which DFT may not use (10 atoms): 9 s on 4 vCPUs (Intel Xeon).", "Our DFT code, r²SCAN single point, 15 runs: from 4 s (10 atoms, 4×4×4 k-mesh, spin-polarised) to 21 s (20 atoms, 49 k-points, spin-polarised, light settings) on 4 vCPUs, summing to 3.2 min.", "Our DFT code, r²SCAN single point (20 atoms, 392 k-points, spin-polarised): 12 s on 16 vCPUs (AMD EPYC).", "Our DFT code, r²SCAN relaxation, 2 runs (10 atoms, 7×7×7 k-mesh, spin-polarised): 8 s (5 steps) and 9 s (6 steps) on 16 vCPUs (AMD EPYC).", "Our DFT code, r²SCAN single point with band energies (20 atoms, 392 k-points, bands at 98 k-points, spin-polarised): 26 s on 16 vCPUs (AMD EPYC).", "Our DFT code, r²SCAN single point with density of states (20 atoms, 64 k-points, 512-point k-mesh for the density of states, spin-polarised): 13 s on 16 vCPUs (AMD EPYC).", "Our DFT code, r²SCAN+SOC single point with density of states (20 atoms, 64 k-points, 512-point k-mesh for the density of states): 77 s on 16 vCPUs (AMD EPYC).", "Together these used 52 vCPU-minutes."]}}